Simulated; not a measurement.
{"material": "amorphous ZnSnO₃", "defect": "interstitial Co", "method": "These results are calculated by density functional theory, in the hybrid HSE06 unless a key names another functional. The film is modelled by 6 periodic cells, with no surface, which were chosen from 8 for a low energy and a wide gap. First the learned potential PET-MAD-S 1.6 quenched them from the melt at about 60 K/ps, with springs to keep hot anions from pairing. r²SCAN then aged each by keeping whichever of over 100 local disturbances lowered it, and r²SCAN+rVV10 relaxed it to zero stress. Plain r²SCAN then relaxed its atoms once more. Each site is a random hollow of a cell. The film only relaxes about the defect, and isn't melted or annealed with it, so an impurity that was there during growth may be bonded otherwise. The search can move the defect by a bond or more, and to another place at each charge. Our plane-wave PAW DFT code relaxed each charge at fixed volume and spin, first in r²SCAN (500 eV) from distorted starts and from the neighbouring charges' structures, and then in HSE06 (450 eV) from the best of those, and at some sites also from the bond that two holes make in the cell with nothing added, at the k-point (¼, ¼, ¼), with Γ too for the band edges. Spin–orbit coupling and zero-point motion are left out. Charged cells have Kumagai and Oba's correction, and vertical levels that of Gake et al., both in our own code, with the film's dielectric constants from perturbation theory in r²SCAN, at Γ in one to three of its cells. A carrier that is trapped away from the defect gets a point charge of its own, even in a neutral cell. Where such a neutral has one pair and no spin, the defect's point charge is shifted by the dipole of the ions' moves. With a distant carrier the correction is rough, and can be off by more than the error stated below.", "known_error": "In our tests, mostly on vacancies, H and main-group guests in oxides and nitrides, a site's thermodynamic level in HSE06 moved by 0.05 eV in VASP at the same structures (root mean square), by 0.2 in a cell four times as large, and by 0.2 with 60% more starts, which moved a mean of six sites by 0.1. Most hardly moved, and a few by 1 eV or more. Those starts moved HSE06's vertical levels by 0.4 eV, and formation energies in both HSE06 and r²SCAN by 0.2, apart from two sites in Si₃N₄. Where we compared them, HSE06's gaps of such cells lay from about 1.5 eV under measured ones (SiO₂ and AlN) to about 1 over (Nb₂O₅), so whether a level near an edge is in a real film's gap isn't settled.", "check_against_measurements": "In HSE06, eleven vertical levels in amorphous oxides were 0.9 eV from measured absorption, photoemission and detrapping energies (root mean square), which misses our bar of 0.6, though an absorption also has the attraction that these leave out. The error in a change was 1.2 eV, against 2.1 for predicting none. HSE06's thermodynamic levels in two silicate glasses failed against redox potentials in melts: under 80% of pairs were in order, and changes were worse than predicting none. A melt compensates each charge and these cells don't, and the errors follow the defect's charge, by about 1 eV for each unit.", "definitions": "A level is the Fermi level at which two relaxed charges are equal in energy, whatever barrier lies between them. A vertical level keeps the atoms of its first charge, and has no attraction between electron and hole. Each method's edges are its own highest filled and lowest empty levels of the same cell with nothing added. They can be tail states, and they and the film's own traps can lie on the miscoordinated atoms that a fast quench leaves. U is the level at which a charge gains an electron less that at which it loses one. It is given only at sites where every carrier is on or beside the defect, and the spin on the Co changes in both steps with no bond between anions made or broken, so its mean needn't be the difference of the mean levels. A carrier counts as spread if under about half of it lies in a sphere of 15 atoms' volume. So small a cell can't hold a shallow, hydrogen-like state. A state with no unpaired electron is spin-restricted. Each method has its own state of each charge, which is the lowest that it found before any correction, except that one with a spread carrier has to be 0.7 eV lower to count, and one with a carrier trapped elsewhere 0.5 eV. Charges that weren't tried can be lower, as the film itself can trap further carriers. A bond is any contact within 0.45 Å of the covalent radii's sum that no third atom bridges at over 80°. But two cations, or two anions, that have two N or O neighbours in common count as bonded only if they share a filled orbital near the gap. Formation energies have the Fermi level at the method's own valence edge, and exchange atoms with fcc Co. They leave out what the glass itself gained, where undoing the defect shows a gain. If the Co held all the change, its formal valence would be the charge.", "charges_tried": ["+4", "+3", "+2", "+1", "0"], "sites": 6, "levels": [{"charges": "+4/+3", "above_valence_edge_in_hse06_ev": {"mean": 0.1, "standard_deviation": 0.46, "sites": 6}, "below_conduction_edge_in_hse06_ev": {"mean": 2.4, "standard_deviation": 0.46, "sites": 6}, "above_valence_edge_by_site_in_hse06_ev": [-0.11, 0.22, 0.98, -0.27, -0.16, -0.05], "above_valence_edge_where_all_carriers_are_on_or_beside_the_defect_in_hse06_ev": {"mean": -0.08, "standard_deviation": 0.18, "sites": 5}, "above_valence_edge_in_r2scan_ev": {"mean": -0.35, "standard_deviation": 0.1, "sites": 6}, "notes_on_hse06": ["At 4 of the 6 sites it lies below the valence edge, so charge +4 is at best metastable.", "At 1 of the 6 sites a carrier lies mainly on the film's atoms beyond the defect's first neighbours at charge +4, in a trap that the film has anyway or that the defect made."]}, {"charges": "+3/+2", "above_valence_edge_in_hse06_ev": {"mean": 0.96, "standard_deviation": 0.14, "sites": 6}, "below_conduction_edge_in_hse06_ev": {"mean": 1.54, "standard_deviation": 0.2, "sites": 6}, "above_valence_edge_by_site_in_hse06_ev": [0.85, 1.03, 1.03, 0.86, 1.19, 0.82], "above_valence_edge_in_r2scan_ev": {"mean": 0.55, "standard_deviation": 0.14, "sites": 6}}, {"charges": "+2/+1", "above_valence_edge_in_hse06_ev": {"mean": 3.28, "standard_deviation": 0.23, "sites": 3}, "below_conduction_edge_in_hse06_ev": {"mean": -0.8, "standard_deviation": 0.27, "sites": 3}, "above_valence_edge_by_site_in_hse06_ev": [3.42, 3.4, 3.01, null, null, null], "above_valence_edge_in_r2scan_ev": {"mean": 2.1, "standard_deviation": 0.15, "sites": 3}, "notes_on_hse06": ["At 3 of the 6 sites it lies above the conduction edge, so charge +1 is at best metastable.", "At 3 of the 6 sites there is no value, as a carrier is spread over the cell at charge +1."]}, {"charges": "+1/0", "above_valence_edge_in_hse06_ev": {"mean": 2.94, "sites": 1}, "below_conduction_edge_in_hse06_ev": {"mean": -0.42, "sites": 1}, "above_valence_edge_by_site_in_hse06_ev": [null, 2.94, null, null, null, null], "notes_on_hse06": ["At 2 of the 6 sites there is no value, as a carrier is spread over the cell at charge 0.", "At 2 of the 6 sites there is no value, as a carrier is spread over the cell at charge +1 and 0.", "At 1 of the 6 sites it lies above the conduction edge, so charge 0 is at best metastable.", "At 1 of the 6 sites the spin changes on the atoms beside the Co, and hardly on the Co itself.", "At 1 of the 6 sites there is no value, as a carrier is spread over the cell at charge +1."]}, {"charges": "+2/0", "above_valence_edge_in_hse06_ev": {"mean": 3.21, "standard_deviation": 0.05, "sites": 2}, "below_conduction_edge_in_hse06_ev": {"mean": -0.62, "standard_deviation": 0.05, "sites": 2}, "above_valence_edge_by_site_in_hse06_ev": [null, 3.17, null, null, null, 3.24], "above_valence_edge_where_all_carriers_are_on_or_beside_the_defect_in_hse06_ev": {"mean": 3.17, "sites": 1}, "above_valence_edge_in_r2scan_ev": {"mean": 2.16, "sites": 1}, "notes_on_hse06": ["At 4 of the 6 sites there is no value, as a carrier is spread over the cell at charge 0.", "At 2 of the 6 sites it lies above the conduction edge, so charge 0 is at best metastable.", "At 1 of the 6 sites a carrier lies mainly on the film's atoms beyond the defect's first neighbours at charge 0, in a trap that the film has anyway or that the defect made."]}], "vertical_levels": [{"from_charge": "+4", "to_charge": "+3", "above_valence_edge_in_hse06_ev": {"mean": 1.01, "standard_deviation": 0.26, "sites": 5}, "below_conduction_edge_in_hse06_ev": {"mean": 1.49, "standard_deviation": 0.24, "sites": 5}, "above_valence_edge_by_site_in_hse06_ev": [1.06, 1.14, null, 0.58, 1.02, 1.24], "notes_on_hse06": ["At 1 of the 6 sites there is no value, as a carrier lay away from the defect, the orbital nearest the gap wasn't the defect's, the changed state wasn't found on it, or a calculation failed. Any mean leaves such sites out."]}, {"from_charge": "+3", "to_charge": "+2", "above_valence_edge_in_hse06_ev": {"mean": 2.22, "standard_deviation": 0.22, "sites": 6}, "below_conduction_edge_in_hse06_ev": {"mean": 0.28, "standard_deviation": 0.24, "sites": 6}, "above_valence_edge_by_site_in_hse06_ev": [2.28, 2.2, 2.6, 1.9, 2.14, 2.2], "notes_on_hse06": ["At 1 of the 6 sites it lies within the conduction band."]}, {"from_charge": "+2", "to_charge": "+3", "above_valence_edge_in_hse06_ev": {"mean": -0.14, "standard_deviation": 0.21, "sites": 5}, "below_conduction_edge_in_hse06_ev": {"mean": 2.64, "standard_deviation": 0.25, "sites": 5}, "above_valence_edge_by_site_in_hse06_ev": [-0.33, -0.06, null, -0.27, 0.2, -0.24], "notes_on_hse06": ["At 4 of the 6 sites it lies within the valence band.", "At 1 of the 6 sites there is no value, as a carrier lay away from the defect, the orbital nearest the gap wasn't the defect's, the changed state wasn't found on it, or a calculation failed. Any mean leaves such sites out."]}, {"from_charge": "+1", "to_charge": "+2", "above_valence_edge_in_hse06_ev": {"mean": 1.39, "standard_deviation": 0.19, "sites": 3}, "below_conduction_edge_in_hse06_ev": {"mean": 1.08, "standard_deviation": 0.24, "sites": 3}, "above_valence_edge_by_site_in_hse06_ev": [1.59, 1.37, 1.22, null, null, null], "notes_on_hse06": ["At 3 of the 6 sites there is no value, as a carrier lay away from the defect, the orbital nearest the gap wasn't the defect's, the changed state wasn't found on it, or a calculation failed. Any mean leaves such sites out."]}], "u_by_charge_in_hse06_ev": {"+3": {"mean": 1.03, "standard_deviation": 0.22, "sites": 5}, "+2": {"mean": 2.31, "standard_deviation": 0.3, "sites": 3}}, "states_in_hse06": [{"charge": "+4", "sites_by_where_its_carriers_lie": {"on or beside the defect": 5, "some trapped elsewhere in the film": 1}, "sites_where_it_is_the_lowest_of_the_charges_tried_somewhere_in_the_gap": 2, "sites_by_unpaired_electrons": {"3": 4, "1": 1, "5": 1}, "sites_by_element_with_most_spin": {"Co": 6}, "sites_with_a_new_bond_between_anions": {"O–O": 1}, "the_guests_spin_and_bonds_are_of": "the 5 of these sites with no carrier elsewhere", "spin_on_the_added_Co_where_the_state_has_unpaired_electrons": {"mean": 2.32, "standard_deviation": 0.77, "sites": 5}, "bonds_of_the_added_Co": {"O": {"mean_number": 5.4, "mean_length_angstrom": 1.92}}, "formation_energy_in_r2scan_ev": {"mean": -2.66, "standard_deviation": 0.6, "sites": 6}}, {"charge": "+3", "sites_by_where_its_carriers_lie": {"on or beside the defect": 6}, "sites_where_it_is_the_lowest_of_the_charges_tried_somewhere_in_the_gap": 6, "sites_by_unpaired_electrons": {"4": 4, "2": 2}, "sites_by_element_with_most_spin": {"Co": 6}, "spin_on_the_added_Co_where_the_state_has_unpaired_electrons": {"mean": 2.73, "standard_deviation": 0.64, "sites": 6}, "bonds_of_the_added_Co": {"O": {"mean_number": 5.0, "mean_length_angstrom": 1.95}}, "formation_energy_in_r2scan_ev": {"mean": -3.01, "standard_deviation": 0.63, "sites": 6}}, {"charge": "+2", "sites_by_where_its_carriers_lie": {"on or beside the defect": 6}, "sites_where_it_is_the_lowest_of_the_charges_tried_somewhere_in_the_gap": 6, "sites_by_unpaired_electrons": {"3": 6}, "sites_by_element_with_most_spin": {"Co": 6}, "spin_on_the_added_Co_where_the_state_has_unpaired_electrons": {"mean": 2.72, "standard_deviation": 0.03, "sites": 6}, "bonds_of_the_added_Co": {"O": {"mean_number": 5.0, "mean_length_angstrom": 2.09}}, "formation_energy_in_r2scan_ev": {"mean": -2.46, "standard_deviation": 0.56, "sites": 6}}, {"charge": "+1", "sites_by_where_its_carriers_lie": {"on or beside the defect": 3, "some spread over the cell": 3}, "sites_where_it_is_the_lowest_of_the_charges_tried_somewhere_in_the_gap": 0, "sites_by_unpaired_electrons": {"2": 3}, "sites_by_element_with_most_spin": {"Co": 3}, "spin_on_the_added_Co_where_the_state_has_unpaired_electrons": {"mean": 2.25, "standard_deviation": 0.06, "sites": 3}, "bonds_of_the_added_Co": {"O": {"mean_number": 3.3, "mean_length_angstrom": 2.0}, "Zn": {"mean_number": 0.7, "mean_length_angstrom": 2.53}, "Sn": {"mean_number": 0.7, "mean_length_angstrom": 2.54}}, "formation_energy_in_r2scan_ev": {"mean": 0.05, "standard_deviation": 0.12, "sites": 3}}, {"charge": "0", "sites_by_where_its_carriers_lie": {"some spread over the cell": 4, "on or beside the defect": 1, "some trapped elsewhere in the film": 1}, "sites_where_it_is_the_lowest_of_the_charges_tried_somewhere_in_the_gap": 0, "sites_by_unpaired_electrons": {"3": 2}, "sites_by_element_with_most_spin": {"Co": 2}, "the_guests_spin_and_bonds_are_of": "the 1 of these sites with no carrier elsewhere", "spin_on_the_added_Co_where_the_state_has_unpaired_electrons": {"mean": 2.43, "sites": 1}, "bonds_of_the_added_Co": {"O": {"mean_number": 3.0, "mean_length_angstrom": 1.94}, "Sn": {"mean_number": 1.0, "mean_length_angstrom": 2.53}}, "formation_energy_in_r2scan_ev": {"mean": 1.32, "sites": 1}}], "film": {"cells": 6, "atoms_in_a_cell": {"O": 63, "Sn": 21, "Zn": 21}, "atoms_of_all_its_cells_by_number_of_bonds_in_r2scan": {"O": {"2": 3, "3": 251, "4": 124}, "Sn": {"4": 1, "5": 35, "6": 90}, "Zn": {"3": 5, "4": 87, "5": 31, "6": 3}}, "density_in_r2scan_rvv10_g_per_cm3": 6.31, "static_dielectric_constant_in_r2scan": 15.21, "electronic_dielectric_constant_in_r2scan": 4.31, "gap_in_hse06_ev": 2.5, "gap_in_r2scan_ev": 1.29, "cells_found_to_trap_one_hole_stably_with_nothing_added_in_hse06": "6 of 6", "level_of_that_hole_above_valence_edge_in_hse06_ev": {"mean": 0.72, "standard_deviation": 0.16, "sites": 6}, "cells_found_to_trap_one_electron_stably_with_nothing_added_in_hse06": "0 of 6"}, "run_times": ["a batch of r²SCAN relaxations in our DFT code, 204 runs (105 to 106 atoms): 14 to 1,472 s each on 16 vCPUs (AMD EPYC, Intel Xeon).", "a batch of r²SCAN single points in our DFT code, 6 runs (105 atoms): 11 to 14 s each on 16 vCPUs (AMD EPYC).", "a batch of HSE06 relaxations in our DFT code, 50 runs (105 to 106 atoms): 92 to 3,980 s each on 16 vCPUs (AMD EPYC, Intel Xeon).", "a batch of HSE06 single points in our DFT code, 12 runs (105 to 106 atoms): 33 to 1,326 s each on 16 vCPUs (AMD EPYC).", "a further HSE06 relaxation in our DFT code, 3 runs (106 atoms): 602 to 2,177 s each on 16 vCPUs (Intel Xeon).", "a further HSE06 relaxation in our DFT code, 2 runs (106 atoms): 735 to 806 s each on 8 vCPUs (Intel Xeon).", "a further r²SCAN relaxation in our DFT code (106 atoms): 405 s on 16 vCPUs (Intel Xeon)."]}